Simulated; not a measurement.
{"material": "amorphous SiO₂/largely crystalline HfO₂ with an oxide layer of 75% Zr and 25% Dy", "family": "dipole layers between amorphous silica and largely crystalline hafnia", "design": {"dopant": "Dy", "codopant": "Zr", "share": 75}, "added_cations_1e14_per_cm2": {"Dy": 1.81, "Zr": 5.44}, "method": "Learned potentials made this structure. NEP89 quenched the two films, and PET-MAD relaxed them, and then, with every mass set to 25 u, melted the middle of the stack at 5000 K, held it at 3200 K for 4.5 ps, cooled it to 1400 K in 9 ps and then to 100 K, and relaxed it. r²SCAN in our DFT code at 500 eV (PAW, Γ point, dipole correction) then relaxed it for up to 12 steps, towards 0.12 eV/Å. Atoms tagged 0 stayed where the potentials put them, and those tagged 2 moved as one body. The undoped stacks' and crystalline oxides' values were calculated beforehand in our DFT code, with the same PAW files. A threshold shift is the vacuum step of a blank, which is the same stack with a layer of HfO₂, less this stack's. The learned potential is poor for open 4f shells, so it melted Y in place of Dy, and only the DFT relaxation tells the two apart. There Dy is trivalent, with its 4f electrons held in the core, so their levels are left out of the gap.", "check_against_measurements": "This method missed its check: for six elements, differences between mean shifts were 0.32 V off, where 0.25 was allowed and predicting no change gives 0.44. That supports a large change's direction, and not its size. The other quantities are unchecked. Measured with Dy alone, in other stacks: about −0.25 V from a 1 nm cap, of which an unknown share reached the interface (Van Elshocht et al., Journal of Vacuum Science and Technology B 27, 209, 2009). No measured shift was compared for Zr.", "limits": "There is no silicon channel, gate metal or fixed charge, and the layer was put at the interface by hand. The potentials have no explicit long-range electrostatics. PET-MAD's energies favour large dipoles more than r²SCAN's do, so it probably exaggerates differences between layers. The slab's free faces can set its gap. The melt's height is fixed by an assumed volume for each oxide, which the added thickness mostly repeats.", "note": "This is one small glass. Its step scatters from glass to glass by 0.6 to 1.2 V, depending on the layer, so only the mean of many is a prediction. A state's shares are as our DFT code divides it among the atoms, and another division would give other shares.", "caution": "Some of these results are doubtful; see the notes after them.", "zero_of_the_shifts": "The blank only adds HfO₂ to HfO₂, which should shift nothing, yet its vacuum step lies 0.26 ± 0.05 V from that of the stack with no layer, for an unknown cause. So the zero of these shifts is unsure by about that much, and those from the blank were mostly more negative than the measured ones. This layer's mean shift is negative from the blank and positive from the stack with no layer, so the calculation doesn't show which way it moves a threshold.", "threshold_shift_of_all_cells_V": {"mean": -0.199, "standard_error": 0.063, "cells": 128, "mean_from_the_stack_with_no_layer": 0.065}, "r2SCAN": {"vacuum_step_hafnia_less_silica_eV": -1.302, "slab_gap_eV": 3.957, "highest_filled_state_shares": {"O": 0.94, "Si": 0.0, "Hf": 0.05, "Dy": 0.0, "Zr": 0.0}, "lowest_empty_state_shares": {"O": 0.36, "Si": 0.02, "Hf": 0.01, "Dy": 0.03, "Zr": 0.58}, "threshold_shift_V": 0.351, "largest_force_left_eV_per_angstrom": 0.106, "dopants": {"Dy": {"effective_coordination_number": 5.39, "oxygen_bond_angstrom": 2.279, "share_of_its_oxygens_on_Si": 0.25, "share_of_its_oxygens_on_Hf": 0.5}, "Zr": {"effective_coordination_number": 5.12, "oxygen_bond_angstrom": 2.073, "share_of_its_oxygens_on_Si": 0.35, "share_of_its_oxygens_on_Hf": 0.5}}, "Si_O_Si_bridges": 43, "oxygens_on_one_Si": 10, "O_O_bonds": 0}, "structure_from_the_learned_potentials": {"cell_angstrom": [10.5, 10.5, 29.0], "elements": "O O O O Si O O Si O O O Si O O Si O O Si O O O O O O O O O O Si O Si O Si O O Si O Si O O O O Si O Si O O Si O O Si Si Si O O Si O O O O O Si Si O Si Si O Si Si Si O O O O O O O O O O Hf Hf Hf Hf Hf O Hf O O Hf Hf O O O O O O O O Hf O O O Hf Hf O Hf O O Hf Hf O Hf O O Hf O O O O O O Hf O O Hf Hf Hf O O Hf Hf Hf O Hf O O O O O O O O O O O Dy O O Zr Zr O O O O Zr Dy O O Zr O O Zr Zr O O O", "tags": "01000010101100001000110010110110011101110110101010101000111111100011011021212121222121112212122222112212122111122221211112211211211122221111122111111111111111111111111", "positions_angstrom": [[1.927, 1.31, 7.575], [9.352, 10.036, 11.651], [3.949, 4.829, 5.803], [0.362, 1.265, 5.454], [1.901, 1.433, 5.942], [4.692, 8.739, 5.319], [3.959, 0.087, 15.314], [2.369, 4.428, 5.933], [3.044, 2.832, 13.456], [0.579, 6.617, 7.377], [10.073, 6.399, 12.125], [6.147, 6.924, 10.298], [9.398, 4.539, 7.154], [5.057, 4.369, 8.004], [8.849, 8.543, 5.999], [2.846, 0.21, 5.427], [1.186, 2.021, 11.773], [0.757, 1.27, 8.691], [10.086, 7.746, 5.278], [2.122, 8.178, 5.798], [8.998, 1.82, 10.79], [9.4, 0.725, 15.384], [7.41, 8.107, 5.366], [7.438, 3.297, 8.38], [5.495, 2.674, 10.047], [5.612, 6.641, 6.613], [5.062, 7.868, 9.453], [2.02, 0.473, 13.45], [5.364, 5.053, 6.573], [1.845, 5.238, 11.712], [3.709, 8.988, 15.16], [6.166, 9.104, 7.437], [8.04, 3.655, 6.903], [3.893, 1.186, 11.546], [0.183, 5.377, 9.504], [8.609, 8.481, 9.124], [9.86, 1.13, 7.886], [10.422, 2.581, 10.942], [5.058, 8.113, 14.98], [0.588, 2.69, 9.459], [2.357, 2.89, 5.38], [8.08, 10.013, 9.451], [9.456, 9.592, 15.092], [6.804, 4.389, 6.092], [2.614, 1.644, 12.483], [1.598, 4.3, 7.389], [6.269, 0.391, 16.783], [5.981, 8.136, 6.13], [6.681, 0.702, 11.346], [1.528, 5.65, 5.179], [5.258, 1.161, 10.612], [9.491, 1.085, 6.299], [6.093, 3.902, 9.163], [8.904, 10.156, 5.848], [3.611, 9.394, 7.625], [0.962, 7.053, 5.86], [2.841, 8.578, 13.815], [10.068, 8.308, 9.831], [7.604, 7.418, 9.774], [0.836, 0.093, 9.79], [6.219, 5.283, 10.031], [8.205, 0.396, 10.828], [1.586, 9.424, 13.289], [8.875, 8.168, 7.573], [4.966, 9.235, 8.516], [0.256, 5.11, 7.892], [1.3, 9.005, 11.761], [0.35, 5.386, 11.11], [3.306, 9.262, 6.026], [0.136, 9.48, 10.768], [5.03, 0.073, 9.432], [8.444, 2.309, 6.079], [2.635, 6.46, 23.759], [7.772, 8.42, 18.039], [2.631, 1.21, 23.762], [6.139, 2.895, 16.065], [6.133, 8.9, 23.818], [9.614, 2.714, 19.86], [4.38, 1.25, 21.808], [0.821, 3.014, 18.061], [9.633, 5.089, 22.288], [4.383, 2.503, 23.392], [0.884, 7.752, 23.39], [9.566, 4.12, 18.339], [7.882, 7.753, 23.389], [2.615, 8.628, 16.369], [0.922, 6.696, 19.721], [8.157, 5.707, 17.947], [7.882, 1.253, 21.807], [0.883, 2.502, 23.39], [0.872, 1.541, 19.678], [2.634, 8.9, 23.821], [9.333, 3.272, 16.372], [0.884, 3.974, 22.002], [0.879, 1.251, 21.806], [2.633, 3.651, 23.819], [9.632, 6.457, 23.76], [7.88, 6.502, 21.805], [0.267, 9.199, 14.185], [4.521, 1.64, 16.442], [6.131, 6.459, 23.76], [9.633, 3.648, 23.813], [0.924, 5.604, 17.865], [2.635, 10.339, 22.293], [9.71, 9.437, 18.495], [6.133, 1.21, 23.762], [6.133, 5.089, 22.289], [6.172, 5.44, 19.803], [9.704, 5.362, 20.076], [7.831, 6.843, 19.671], [4.456, 1.702, 19.793], [7.882, 9.225, 22.002], [6.133, 10.339, 22.292], [9.634, 8.897, 23.813], [6.134, 3.651, 23.816], [6.077, 9.534, 18.36], [4.381, 6.5, 21.803], [8.091, 8.881, 14.708], [9.599, 7.91, 19.85], [0.918, 0.215, 18.136], [6.164, 7.961, 19.943], [4.383, 3.973, 22.002], [4.382, 7.751, 23.39], [4.155, 5.541, 18.047], [6.124, 2.641, 20.268], [7.883, 2.503, 23.39], [2.643, 9.38, 18.511], [7.82, 1.725, 19.815], [4.383, 9.223, 22.003], [2.524, 5.316, 20.076], [2.701, 4.038, 18.255], [4.442, 6.806, 19.641], [9.634, 10.338, 22.29], [0.887, 9.225, 22.003], [2.633, 5.088, 22.289], [7.882, 3.975, 22.001], [6.162, 0.159, 20.007], [2.145, 5.996, 15.161], [2.587, 0.124, 20.179], [4.462, 8.39, 18.209], [9.91, 6.382, 15.35], [9.633, 1.206, 23.762], [0.882, 6.5, 21.805], [9.724, 0.133, 20.201], [2.643, 2.677, 19.788], [0.512, 3.956, 14.195], [0.707, 2.382, 15.727], [5.928, 7.141, 11.878], [2.683, 7.883, 19.942], [5.738, 6.584, 13.806], [2.497, 4.766, 13.576], [8.376, 0.594, 18.138], [2.799, 2.851, 16.396], [4.115, 0.469, 18.133], [7.646, 5.822, 13.991], [6.07, 4.609, 17.639], [7.96, 7.157, 16.091], [7.658, 3.125, 18.22], [9.908, 8.802, 16.484], [1.074, 7.114, 16.318], [4.603, 3.044, 18.162], [6.166, 5.87, 16.166], [7.828, 1.784, 16.525], [9.533, 5.312, 13.711], [4.403, 5.276, 13.557], [0.958, 8.153, 18.246], [9.985, 4.018, 11.563]]}, "structure_after_r2SCAN": {"cell_angstrom": [10.5, 10.5, 29.0], "elements": "O O O O Si O O Si O O O Si O O Si O O Si O O O O O O O O O O Si O Si O Si O O Si O Si O O O O Si O Si O O Si O O Si Si Si O O Si O O O O O Si Si O Si Si O Si Si Si O O O O O O O O O O Hf Hf Hf Hf Hf O Hf O O Hf Hf O O O O O O O O Hf O O O Hf Hf O Hf O O Hf Hf O Hf O O Hf O O O O O O Hf O O Hf Hf Hf O O Hf Hf Hf O Hf O O O O O O O O O O O Dy O O Zr Zr O O O O Zr Dy O O Zr O O Zr Zr O O O", "tags": "01000010101100001000110010110110011101110110101010101000111111100011011021212121222121112212122222112212122111122221211112211211211122221111122111111111111111111111111", "positions_angstrom": [[1.927, 1.31, 7.575], [9.484, 9.966, 11.669], [3.949, 4.829, 5.803], [0.362, 1.265, 5.454], [1.901, 1.433, 5.942], [4.692, 8.739, 5.319], [4.4, -0.072, 15.06], [2.369, 4.428, 5.933], [3.24, 2.667, 13.454], [0.579, 6.617, 7.377], [10.486, 6.348, 12.126], [6.19, 6.925, 10.283], [9.398, 4.539, 7.154], [5.057, 4.369, 8.004], [8.849, 8.543, 5.999], [2.846, 0.21, 5.427], [1.354, 1.912, 11.761], [0.757, 1.27, 8.691], [10.086, 7.746, 5.278], [2.122, 8.178, 5.798], [9.131, 1.783, 10.899], [9.849, 0.501, 15.172], [7.41, 8.107, 5.366], [7.438, 3.297, 8.38], [5.555, 2.664, 10.061], [5.612, 6.641, 6.613], [5.084, 7.88, 9.469], [2.176, 0.344, 13.439], [5.364, 5.053, 6.573], [2.144, 5.05, 11.509], [4.078, 8.842, 14.942], [6.166, 9.104, 7.437], [8.04, 3.655, 6.903], [4.029, 1.07, 11.519], [0.233, 5.341, 9.497], [8.67, 8.464, 9.13], [9.86, 1.13, 7.886], [10.576, 2.512, 10.989], [5.386, 7.904, 14.867], [0.649, 2.671, 9.482], [2.357, 2.89, 5.38], [8.196, 10.006, 9.476], [9.845, 9.369, 14.943], [6.804, 4.389, 6.092], [2.776, 1.515, 12.466], [1.598, 4.3, 7.389], [6.722, 0.172, 16.625], [5.981, 8.136, 6.13], [6.799, 0.684, 11.34], [1.528, 5.65, 5.179], [5.382, 1.131, 10.591], [9.491, 1.085, 6.299], [6.102, 3.906, 9.16], [8.904, 10.156, 5.848], [3.611, 9.394, 7.625], [0.962, 7.053, 5.86], [3.228, 8.497, 13.56], [10.134, 8.254, 9.818], [7.642, 7.414, 9.746], [0.854, 0.068, 9.749], [6.246, 5.291, 10.002], [8.334, 0.356, 10.866], [1.886, 9.266, 13.145], [8.875, 8.168, 7.573], [4.966, 9.235, 8.516], [0.256, 5.11, 7.892], [1.517, 8.972, 11.606], [0.621, 5.312, 11.054], [3.306, 9.262, 6.026], [0.245, 9.419, 10.737], [5.129, 0.082, 9.391], [8.444, 2.309, 6.079], [3.116, 6.146, 23.553], [8.221, 8.166, 17.881], [3.112, 0.897, 23.556], [6.614, 2.655, 15.852], [6.614, 8.586, 23.611], [10.081, 2.438, 19.663], [4.861, 0.937, 21.601], [1.287, 2.772, 17.874], [10.115, 4.775, 22.081], [4.865, 2.19, 23.185], [1.366, 7.439, 23.183], [10.021, 3.847, 18.146], [8.363, 7.439, 23.183], [2.991, 8.504, 16.153], [1.389, 6.416, 19.519], [8.595, 5.442, 17.758], [8.364, 0.939, 21.6], [1.365, 2.189, 23.184], [1.344, 1.286, 19.482], [3.115, 8.587, 23.615], [9.798, 3.022, 16.185], [1.366, 3.66, 21.795], [1.36, 0.938, 21.599], [3.115, 3.338, 23.613], [10.113, 6.143, 23.553], [8.362, 6.189, 21.598], [0.615, 8.866, 14.03], [4.993, 1.417, 16.255], [6.613, 6.146, 23.553], [10.115, 3.335, 23.606], [1.41, 5.371, 17.654], [3.117, 10.025, 22.086], [10.166, 9.179, 18.332], [6.614, 0.897, 23.556], [6.614, 4.776, 22.082], [6.638, 5.158, 19.605], [10.181, 5.077, 19.87], [8.29, 6.574, 19.486], [4.934, 1.421, 19.6], [8.364, 8.912, 21.795], [6.614, 10.026, 22.086], [10.115, 8.583, 23.606], [6.615, 3.337, 23.61], [6.514, 9.268, 18.153], [4.862, 6.187, 21.596], [8.448, 8.695, 14.618], [10.061, 7.628, 19.667], [1.381, -0.037, 17.958], [6.612, 7.682, 19.758], [4.864, 3.66, 21.796], [4.864, 7.438, 23.183], [4.621, 5.271, 17.861], [6.602, 2.352, 20.089], [8.365, 2.19, 23.184], [3.102, 9.126, 18.321], [8.294, 1.444, 19.618], [4.864, 8.91, 21.796], [2.998, 5.034, 19.883], [3.177, 3.765, 18.081], [4.897, 6.536, 19.449], [10.116, 10.025, 22.084], [1.368, 8.912, 21.797], [3.115, 4.775, 22.083], [8.364, 3.662, 21.794], [6.628, -0.123, 19.792], [2.559, 5.939, 14.896], [3.073, -0.157, 19.981], [4.91, 8.117, 18.002], [10.283, 6.165, 15.279], [10.115, 0.893, 23.556], [1.364, 6.186, 21.599], [10.19, -0.136, 20.008], [3.121, 2.394, 19.594], [0.91, 3.844, 14.094], [1.195, 2.174, 15.501], [6.059, 7.111, 11.869], [3.146, 7.606, 19.743], [6.058, 6.353, 13.739], [2.846, 4.653, 13.388], [8.862, 0.336, 17.926], [3.271, 2.614, 16.25], [4.558, 0.206, 17.92], [8.008, 5.689, 13.842], [6.531, 4.349, 17.474], [8.338, 6.932, 15.951], [8.113, 2.856, 18.034], [10.343, 8.6, 16.325], [1.462, 6.936, 16.151], [5.101, 2.782, 17.987], [6.565, 5.631, 15.991], [8.297, 1.543, 16.33], [9.889, 5.152, 13.613], [4.782, 5.001, 13.34], [1.411, 7.908, 18.074], [10.215, 3.974, 11.593]]}, "notes_on_the_results": {"known_limit": "Where our DFT code holds a lanthanide's 4f shell in the core, it uses pslibrary's PAW files with an added f projector. That projector was set by agreement with VASP, so a repeat in VASP isn't wholly independent. "}, "run_times": ["melt and quench of 2 cells with the learned potential PET-MAD, 64 runs (167 atoms): 2,020 to 5,222 s each on 4 vCPUs (AMD EPYC, Intel Xeon).", "r²SCAN relaxation in our DFT code, 128 runs (167 atoms): 122 to 805 s each on 16 vCPUs (AMD EPYC, Intel Xeon).", "HSE06 single point in our DFT code, 4 runs (167 atoms): 458 to 646 s each on 16 vCPUs (AMD EPYC)."]}